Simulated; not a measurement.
{"material": "amorphous CaHfO₃ on Si", "family": "amorphous insulators on silicon, germanium and other cubic channels", "design": {"channel": "Si", "host": "Hf", "guest": "Ca", "share": 0.5, "nitrogen": 0}, "what": "one periodic stack of amorphous CaHfO₃ and Si(001), with two interfaces", "formula": "Ca23Hf23O85Si88", "method": "A stack is periodic, with two abrupt interfaces on Si(001), and has no native oxide, interlayer, hydrogen or fixed charge. The insulator has just enough extra anions to take the electrons of the faces' cut bonds. The insulator was melted and quenched between the faces by the learned potential PET-MAD, with every mass set to 25 u, under restraints that keep the channel whole, its back bonds free of anions, the anions apart and the film unpolarised. Then r²SCAN relaxed it for up to about eight steps at one k-point, with the channel's inner planes held, and lined up the two sides by the potentials at their atoms. The insulator's edges are medians over 6 cells of the glass alone, which PET-MAD quenched and r²SCAN relaxed. They are from PBE0 with 1/ε∞ of exact exchange, in one snapshot of PET-MAD's zero-point and 300 K vibrations. The channel's edges are HSE06's at r²SCAN's lattice, with the valence edge raised as spin–orbit coupling raises r²SCAN's. The code is our DFT code, but for the channel's lattice and spin–orbit shift and the glass's ε∞, which are VASP's.", "check_against_measurements": {"summary": "This method failed its check, against internal photoemission from one group on 12 channels and photoemission from seven groups on silicon. Between channels, a change in the insulator's conduction edge over the channel's valence edge was 0.68 eV off (root mean square), where 0.5 was allowed and predicting no change gives 0.70. A change of insulator was 0.69 eV off for electrons, against 0.64, and 0.87 for holes, against 0.92. Without silica, both were about twice as far off as predicting no change. Against internal photoemission, the conduction edges of insulators other than silica lay 0.5 eV too low on silicon, on average, and 0.5 eV too high on germanium. Barriers for holes were 0.7 eV too high on average, and Al₂O₃'s and HfO₂'s on silicon 0.9 to 2.3 eV too high. Nine of the alloy channels weren't compared, SiGe among them. The channel's gap, which the barrier for electrons subtracts, is unchecked, as are the density, the permittivity and the bonds.", "properties": {}}, "caveats": ["The potential feels no long-range field, and it sets where the ions near the interface end up, and so the interface's dipole. Melting eight pairs again in r²SCAN moved their mean barriers by up to 0.7 eV, and the standard errors leave that out.", "A stack has a gap if r²SCAN gives it over 0.3 eV at its one k-point. The others are averaged in, and the mean is unsound if they are the majority.", "By our own rule, a cell is partly crystallised if its cations' strongest Bragg peak is over half a perfect crystal's. Glassy ones have 0.15 to 0.4 of it, and some lie between.", "The hybrid's gaps of these glasses can miss those of real films by about 2 eV either way. Silica's is 9.9 eV against a measured 8.9 (Afanas'ev and Stesmans, 2000)."], "against_photoemission": "This very pair wasn't compared. In the check's Al₂Hf₂O₇ on Si, the insulator's conduction edge over the channel's valence edge is 0.76 eV below one group's measured value, and the barrier for holes is 1.77 eV above one group's measured value. In the check's HfO₂ on Si, the insulator's conduction edge over the channel's valence edge is 0.65 eV below the median of 3 series of measurements (whose values span 0.1 eV), and the barrier for holes is 1.12 eV above the median of 6 series of measurements (whose values span 0.6 eV). In the check's Hf₀.₇Si₀.₃O₂ on Si, the insulator's conduction edge over the channel's valence edge is 0.37 eV below the median of 2 series of measurements (whose values span 0.5 eV), and the barrier for holes is 1.20 eV above the median of 2 series of measurements (whose values span 0.6 eV). In the check's Hf₀.₉Si₀.₁O₂ on Si, the insulator's conduction edge over the channel's valence edge is 0.25 eV below one group's measured value, and the barrier for holes is 0.63 eV above one group's measured value. This design may miss by another amount.", "this_stack": {"electron_barrier_ev": 1.746, "hole_barrier_ev": 3.078, "r2scan_gap_at_one_k_point_ev": 1.162}, "mean_of_all_stacks": {"electron_barrier_ev": 1.688, "hole_barrier_ev": 3.138, "percent_with_a_gap": 100.0}, "partly_crystallised": false, "strongest_bragg_peak_of_the_cations": 0.38, "mean_atom_of_the_channel_faces": {"bonds_to_insulator_anions": 2.0, "bonds_to_insulator_cations": 0.0, "bonds_along_the_face": 0.0, "share_with_under_four_bonds": 0.0}, "largest_force_left_ev_angstrom": 0.099, "quench_ps": 14.1, "structure_from_learned_potential": {"lattice_angstrom": [[10.88, 0.0, 0.0], [0.0, 10.88, 0.0], [0.0, 0.0, 32.129]], "sites_fractional": [["Si", 0.0234, 0.0294, 0.4147], ["Si", 0.2287, 0.2373, 0.4256], ["Si", 0.9878, 0.4723, 0.4192], ["Si", 0.2391, 0.782, 0.4319], ["Si", 0.4689, 0.9686, 0.4272], ["Si", 0.7751, 0.274, 0.4218], ["Si", 0.5314, 0.5165, 0.4298], ["Si", 0.7381, 0.7281, 0.4279], ["Si", 0.1308, 0.3719, 0.3783], ["Si", 0.3757, 0.1242, 0.3849], ["Si", 0.1281, 0.8785, 0.3783], ["Si", 0.3678, 0.6258, 0.3915], ["Si", 0.6284, 0.3819, 0.3818], ["Si", 0.8715, 0.1306, 0.3775], ["Si", 0.6203, 0.8675, 0.3849], ["Si", 0.8751, 0.6228, 0.3826], ["Si", 0.0016, 0.251, 0.3365], ["Si", 0.2551, 0.0043, 0.3382], ["Si", 0.9989, 0.7491, 0.3394], ["Si", 0.2557, 0.5057, 0.3409], ["Si", 0.5009, 0.2503, 0.341], ["Si", 0.7439, 0.9957, 0.3401], ["Si", 0.4938, 0.7445, 0.342], ["Si", 0.7514, 0.5025, 0.3381], ["Si", 0.125, 0.125, 0.2963], ["Si", 0.375, 0.375, 0.2963], ["Si", 0.125, 0.625, 0.2963], ["Si", 0.375, 0.875, 0.2963], ["Si", 0.625, 0.125, 0.2963], ["Si", 0.875, 0.375, 0.2963], ["Si", 0.625, 0.625, 0.2963], ["Si", 0.875, 0.875, 0.2963], ["Si", 0.0, 0.0, 0.254], ["Si", 0.25, 0.25, 0.254], ["Si", 0.0, 0.5, 0.254], ["Si", 0.25, 0.75, 0.254], ["Si", 0.5, 0.0, 0.254], ["Si", 0.75, 0.25, 0.254], ["Si", 0.5, 0.5, 0.254], ["Si", 0.75, 0.75, 0.254], ["Si", 0.125, 0.375, 0.2116], ["Si", 0.375, 0.125, 0.2116], ["Si", 0.125, 0.875, 0.2116], ["Si", 0.375, 0.625, 0.2116], ["Si", 0.625, 0.375, 0.2116], ["Si", 0.875, 0.125, 0.2116], ["Si", 0.625, 0.875, 0.2116], ["Si", 0.875, 0.625, 0.2116], ["Si", 0.0, 0.25, 0.1693], ["Si", 0.25, 0.0, 0.1693], ["Si", 0.0, 0.75, 0.1693], ["Si", 0.25, 0.5, 0.1693], ["Si", 0.5, 0.25, 0.1693], ["Si", 0.75, 0.0, 0.1693], ["Si", 0.5, 0.75, 0.1693], ["Si", 0.75, 0.5, 0.1693], ["Si", 0.125, 0.125, 0.127], ["Si", 0.375, 0.375, 0.127], ["Si", 0.125, 0.625, 0.127], ["Si", 0.375, 0.875, 0.127], ["Si", 0.625, 0.125, 0.127], ["Si", 0.875, 0.375, 0.127], ["Si", 0.625, 0.625, 0.127], ["Si", 0.875, 0.875, 0.127], ["Si", 0.9974, 0.0054, 0.0853], ["Si", 0.2527, 0.2456, 0.0863], ["Si", 0.0053, 0.4967, 0.0857], ["Si", 0.2525, 0.7463, 0.0832], ["Si", 0.5063, 0.9977, 0.0831], ["Si", 0.7454, 0.2492, 0.0827], ["Si", 0.4986, 0.5032, 0.0808], ["Si", 0.7505, 0.747, 0.0845], ["Si", 0.1254, 0.3634, 0.0446], ["Si", 0.3764, 0.1263, 0.0433], ["Si", 0.1302, 0.8855, 0.0458], ["Si", 0.3647, 0.6189, 0.0345], ["Si", 0.6259, 0.3768, 0.0377], ["Si", 0.864, 0.1144, 0.0402], ["Si", 0.6294, 0.8664, 0.039], ["Si", 0.8844, 0.625, 0.0447], ["Si", 0.9798, 0.2571, 0.0043], ["Si", 0.2678, 0.9872, 0.0005], ["Si", 0.9987, 0.7694, 0.0065], ["Si", 0.2493, 0.4601, 0.9946], ["Si", 0.4717, 0.2667, 0.9982], ["Si", 0.7802, 0.9587, 0.994], ["Si", 0.4782, 0.7707, 0.9961], ["Si", 0.7889, 0.4832, 0.0008], ["O", 0.0612, 0.5264, 0.4588], ["O", 0.4015, 0.8802, 0.8763], ["Hf", 0.6753, 0.5148, 0.6241], ["Ca", 0.639, 0.8876, 0.5097], ["O", 0.9091, 0.0274, 0.8665], ["O", 0.2538, 0.6073, 0.5364], ["O", 0.0946, 0.4962, 0.6284], ["O", 0.6147, 0.9503, 0.7244], ["Hf", 0.5159, 0.9381, 0.8274], ["O", 0.7622, 0.2596, 0.7789], ["O", 0.8008, 0.5235, 0.832], ["O", 0.3766, 0.0586, 0.7107], ["Ca", 0.0981, 0.7275, 0.7382], ["O", 0.5377, 0.1023, 0.7972], ["Hf", 0.5339, 0.0494, 0.6758], ["O", 0.117, 0.1372, 0.4316], ["O", 0.9912, 0.2978, 0.6677], ["O", 0.1628, 0.473, 0.9523], ["Hf", 0.5448, 0.7762, 0.6028], ["O", 0.9831, 0.3354, 0.812], ["O", 0.2872, 0.37, 0.6696], ["O", 0.1569, 0.9917, 0.6303], ["O", 0.1515, 0.7719, 0.4743], ["O", 0.8304, 0.4285, 0.6081], ["O", 0.2474, 0.8477, 0.7071], ["Hf", 0.2375, 0.0103, 0.7533], ["O", 0.8967, 0.3793, 0.9874], ["Ca", 0.5293, 0.2187, 0.4872], ["O", 0.6051, 0.561, 0.8914], ["O", 0.3775, 0.1508, 0.541], ["O", 0.5167, 0.5876, 0.5992], ["Ca", 0.76, 0.285, 0.6683], ["O", 0.6086, 0.1996, 0.7121], ["O", 0.7387, 0.9903, 0.9471], ["O", 0.5024, 0.4429, 0.4723], ["O", 0.845, 0.3664, 0.8977], ["O", 0.307, 0.7447, 0.611], ["O", 0.7547, 0.54, 0.9559], ["Hf", 0.4859, 0.2375, 0.5863], ["Ca", 0.4874, 0.3753, 0.6939], ["O", 0.6656, 0.9025, 0.5798], ["Ca", 0.9615, 0.9882, 0.6842], ["O", 0.7982, 0.7852, 0.4705], ["O", 0.7296, 0.2145, 0.4649], ["Ca", 0.7207, 0.7125, 0.8083], ["O", 0.1176, 0.8919, 0.7801], ["Hf", 0.7975, 0.3376, 0.8337], ["O", 0.5312, 0.7424, 0.8299], ["Hf", 0.9993, 0.3501, 0.6037], ["O", 0.4874, 0.7731, 0.5418], ["Ca", 0.9807, 0.5447, 0.7922], ["Hf", 0.0206, 0.3708, 0.9208], ["O", 0.5196, 0.7553, 0.9477], ["Hf", 0.1611, 0.2857, 0.8218], ["O", 0.5778, 0.3529, 0.6262], ["Ca", 0.2402, 0.8034, 0.8307], ["O", 0.372, 0.3763, 0.5638], ["O", 0.0267, 0.215, 0.958], ["Hf", 0.9652, 0.8498, 0.5028], ["Ca", 0.4534, 0.5577, 0.5291], ["O", 0.2683, 0.2838, 0.4719], ["O", 0.7203, 0.6979, 0.6254], ["Hf", 0.7579, 0.0621, 0.5859], ["O", 0.3074, 0.3885, 0.8222], ["Ca", 0.9741, 0.2349, 0.7451], ["Hf", 0.2833, 0.4976, 0.7683], ["Hf", 0.7611, 0.9458, 0.8846], ["O", 0.3568, 0.8743, 0.4439], ["Ca", 0.6195, 0.3551, 0.9189], ["O", 0.9806, 0.5208, 0.7214], ["O", 0.7115, 0.9236, 0.8155], ["Hf", 0.1939, 0.8259, 0.6498], ["Ca", 0.24, 0.1654, 0.6625], ["O", 0.1792, 0.6248, 0.7971], ["Ca", 0.4477, 0.8239, 0.7236], ["O", 0.5334, 0.0186, 0.4687], ["O", 0.8898, 0.367, 0.4369], ["O", 0.9696, 0.9783, 0.4582], ["O", 0.5957, 0.018, 0.8794], ["O", 0.0797, 0.8862, 0.5532], ["Ca", 0.4954, 0.3041, 0.804], ["O", 0.6886, 0.4946, 0.6841], ["O", 0.909, 0.9796, 0.6157], ["Hf", 0.231, 0.2549, 0.5347], ["O", 0.2392, 0.0336, 0.9542], ["O", 0.3047, 0.6407, 0.8916], ["Ca", 0.901, 0.7766, 0.5999], ["O", 0.2329, 0.5801, 0.7125], ["O", 0.3759, 0.9028, 0.7851], ["O", 0.1605, 0.3643, 0.7544], ["O", 0.8625, 0.0535, 0.7431], ["O", 0.3689, 0.3718, 0.9837], ["O", 0.6321, 0.173, 0.5544], ["Hf", 0.0526, 0.0555, 0.5808], ["Ca", 0.9124, 0.1622, 0.4982], ["Hf", 0.6827, 0.0929, 0.7584], ["O", 0.0871, 0.7134, 0.971], ["O", 0.9928, 0.5563, 0.8977], ["O", 0.9593, 0.6817, 0.5346], ["O", 0.7838, 0.758, 0.8812], ["Ca", 0.9248, 0.9289, 0.7975], ["O", 0.8853, 0.7268, 0.7654], ["Ca", 0.4596, 0.0076, 0.9309], ["O", 0.6299, 0.6287, 0.443], ["Hf", 0.1221, 0.4449, 0.6886], ["O", 0.0771, 0.4007, 0.5443], ["O", 0.8531, 0.9723, 0.5312], ["Hf", 0.0899, 0.565, 0.5171], ["Hf", 0.1335, 0.6692, 0.9141], ["O", 0.9073, 0.1902, 0.5763], ["O", 0.2106, 0.1256, 0.8031], ["O", 0.1479, 0.2208, 0.5965], ["O", 0.6938, 0.1026, 0.6416], ["Ca", 0.8372, 0.6458, 0.7003], ["O", 0.1133, 0.0951, 0.7168], ["O", 0.8952, 0.8622, 0.9861], ["Hf", 0.7906, 0.5802, 0.8952], ["O", 0.1067, 0.8226, 0.8863], ["O", 0.6314, 0.3112, 0.8541], ["Ca", 0.3003, 0.5234, 0.6102], ["O", 0.4565, 0.4593, 0.7561], ["Hf", 0.4749, 0.6999, 0.8888], ["Ca", 0.0833, 0.0407, 0.9076], ["O", 0.4974, 0.8733, 0.6535], ["O", 0.4284, 0.138, 0.6323], ["O", 0.5229, 0.2046, 0.9563], ["O", 0.382, 0.8879, 0.992], ["O", 0.1031, 0.1259, 0.524], ["O", 0.0183, 0.7764, 0.6649], ["Ca", 0.2802, 0.8159, 0.5395], ["O", 0.1151, 0.2685, 0.8826]]}, "structure_after_r2scan": {"lattice_angstrom": [[10.88, 0.0, 0.0], [0.0, 10.88, 0.0], [0.0, 0.0, 32.129]], "sites_fractional": [["Si", 0.0215, 0.0302, 0.4141], ["Si", 0.2271, 0.2365, 0.4248], ["Si", 0.9851, 0.4716, 0.4186], ["Si", 0.239, 0.7816, 0.4305], ["Si", 0.4677, 0.9677, 0.4267], ["Si", 0.7721, 0.2748, 0.4209], ["Si", 0.529, 0.5168, 0.4286], ["Si", 0.7354, 0.7273, 0.4273], ["Si", 0.1293, 0.3722, 0.3783], ["Si", 0.3751, 0.1241, 0.3849], ["Si", 0.126, 0.8788, 0.3781], ["Si", 0.3656, 0.6254, 0.3912], ["Si", 0.6266, 0.383, 0.381], ["Si", 0.8692, 0.1306, 0.3773], ["Si", 0.6193, 0.8676, 0.3848], ["Si", 0.8741, 0.6235, 0.3826], ["Si", 0.0008, 0.2503, 0.3365], ["Si", 0.2544, 0.004, 0.3381], ["Si", 0.9982, 0.7488, 0.339], ["Si", 0.2545, 0.5048, 0.3404], ["Si", 0.5003, 0.2498, 0.3406], ["Si", 0.7432, 0.9951, 0.3398], ["Si", 0.4932, 0.744, 0.3417], ["Si", 0.7516, 0.5027, 0.3378], ["Si", 0.125, 0.125, 0.2963], ["Si", 0.375, 0.375, 0.2963], ["Si", 0.125, 0.625, 0.2963], ["Si", 0.375, 0.875, 0.2963], ["Si", 0.625, 0.125, 0.2963], ["Si", 0.875, 0.375, 0.2963], ["Si", 0.625, 0.625, 0.2963], ["Si", 0.875, 0.875, 0.2963], ["Si", 0.0, 0.0, 0.254], ["Si", 0.25, 0.25, 0.254], ["Si", 0.0, 0.5, 0.254], ["Si", 0.25, 0.75, 0.254], ["Si", 0.5, 0.0, 0.254], ["Si", 0.75, 0.25, 0.254], ["Si", 0.5, 0.5, 0.254], ["Si", 0.75, 0.75, 0.254], ["Si", 0.125, 0.375, 0.2116], ["Si", 0.375, 0.125, 0.2116], ["Si", 0.125, 0.875, 0.2116], ["Si", 0.375, 0.625, 0.2116], ["Si", 0.625, 0.375, 0.2116], ["Si", 0.875, 0.125, 0.2116], ["Si", 0.625, 0.875, 0.2116], ["Si", 0.875, 0.625, 0.2116], ["Si", 0.0, 0.25, 0.1693], ["Si", 0.25, 0.0, 0.1693], ["Si", 0.0, 0.75, 0.1693], ["Si", 0.25, 0.5, 0.1693], ["Si", 0.5, 0.25, 0.1693], ["Si", 0.75, 0.0, 0.1693], ["Si", 0.5, 0.75, 0.1693], ["Si", 0.75, 0.5, 0.1693], ["Si", 0.125, 0.125, 0.127], ["Si", 0.375, 0.375, 0.127], ["Si", 0.125, 0.625, 0.127], ["Si", 0.375, 0.875, 0.127], ["Si", 0.625, 0.125, 0.127], ["Si", 0.875, 0.375, 0.127], ["Si", 0.625, 0.625, 0.127], ["Si", 0.875, 0.875, 0.127], ["Si", 0.9973, 0.0054, 0.0854], ["Si", 0.2522, 0.2465, 0.0863], ["Si", 0.0046, 0.4972, 0.0858], ["Si", 0.2527, 0.7468, 0.0834], ["Si", 0.506, 0.9978, 0.083], ["Si", 0.7454, 0.2493, 0.0827], ["Si", 0.4982, 0.5031, 0.0807], ["Si", 0.7502, 0.7478, 0.0843], ["Si", 0.1252, 0.365, 0.0446], ["Si", 0.3758, 0.1268, 0.0433], ["Si", 0.1305, 0.8859, 0.0461], ["Si", 0.3638, 0.6197, 0.0343], ["Si", 0.6258, 0.3768, 0.0374], ["Si", 0.8643, 0.1152, 0.0401], ["Si", 0.6291, 0.8674, 0.0384], ["Si", 0.8837, 0.6253, 0.0445], ["Si", 0.9803, 0.2586, 0.0044], ["Si", 0.2667, 0.9886, 0.0006], ["Si", 0.9992, 0.7699, 0.0071], ["Si", 0.25, 0.4607, 0.9949], ["Si", 0.4711, 0.2667, 0.9981], ["Si", 0.7811, 0.9599, 0.9942], ["Si", 0.4767, 0.7723, 0.9962], ["Si", 0.7884, 0.484, 0.0007], ["O", 0.0575, 0.525, 0.4586], ["O", 0.3988, 0.8826, 0.8758], ["Hf", 0.6745, 0.5118, 0.6235], ["Ca", 0.6389, 0.8871, 0.509], ["O", 0.9063, 0.0312, 0.8653], ["O", 0.2538, 0.6078, 0.5358], ["O", 0.0958, 0.4958, 0.628], ["O", 0.6108, 0.9493, 0.7252], ["Hf", 0.5139, 0.9397, 0.8272], ["O", 0.7575, 0.2596, 0.7799], ["O", 0.7997, 0.5243, 0.8317], ["O", 0.3752, 0.0591, 0.7103], ["Ca", 0.0977, 0.7262, 0.7366], ["O", 0.5338, 0.1052, 0.7975], ["Hf", 0.5339, 0.0475, 0.6756], ["O", 0.1148, 0.1375, 0.4314], ["O", 0.9906, 0.2987, 0.6675], ["O", 0.1647, 0.4757, 0.9522], ["Hf", 0.5453, 0.7742, 0.6027], ["O", 0.982, 0.3365, 0.8104], ["O", 0.2885, 0.3689, 0.6689], ["O", 0.1565, 0.992, 0.6292], ["O", 0.1512, 0.7691, 0.4731], ["O", 0.83, 0.4278, 0.6073], ["O", 0.245, 0.8494, 0.7057], ["Hf", 0.2352, 0.0108, 0.7525], ["O", 0.8971, 0.3807, 0.9872], ["Ca", 0.5259, 0.2175, 0.4858], ["O", 0.6044, 0.5651, 0.8906], ["O", 0.3732, 0.1491, 0.5408], ["O", 0.5165, 0.586, 0.5984], ["Ca", 0.7588, 0.2819, 0.6671], ["O", 0.6083, 0.1976, 0.7115], ["O", 0.7437, 0.9912, 0.9466], ["O", 0.4996, 0.4419, 0.4709], ["O", 0.8465, 0.3656, 0.8975], ["O", 0.3064, 0.7457, 0.6103], ["O", 0.7535, 0.5387, 0.9552], ["Hf", 0.483, 0.2352, 0.5855], ["Ca", 0.488, 0.3732, 0.6937], ["O", 0.6694, 0.8974, 0.5797], ["Ca", 0.9589, 0.9894, 0.6835], ["O", 0.7968, 0.7838, 0.47], ["O", 0.7254, 0.2156, 0.4641], ["Ca", 0.7184, 0.7131, 0.8077], ["O", 0.1149, 0.8913, 0.7786], ["Hf", 0.7983, 0.3383, 0.8344], ["O", 0.5294, 0.7445, 0.8293], ["Hf", 0.9995, 0.3507, 0.6032], ["O", 0.4879, 0.7731, 0.5418], ["Ca", 0.9787, 0.5466, 0.7912], ["Hf", 0.021, 0.3726, 0.9213], ["O", 0.5168, 0.7554, 0.9475], ["Hf", 0.1593, 0.2866, 0.8213], ["O", 0.5775, 0.3498, 0.6255], ["Ca", 0.2365, 0.8044, 0.8304], ["O", 0.3711, 0.3757, 0.563], ["O", 0.0273, 0.2166, 0.958], ["Hf", 0.9647, 0.8502, 0.5018], ["Ca", 0.453, 0.5568, 0.5278], ["O", 0.2669, 0.2831, 0.4712], ["O", 0.7193, 0.6952, 0.6266], ["Hf", 0.7566, 0.0611, 0.5852], ["O", 0.307, 0.3876, 0.8212], ["Ca", 0.9744, 0.2351, 0.7442], ["Hf", 0.2838, 0.4978, 0.7678], ["Hf", 0.7601, 0.9482, 0.8841], ["O", 0.3555, 0.8739, 0.4436], ["Ca", 0.6225, 0.3575, 0.9205], ["O", 0.9838, 0.5255, 0.7207], ["O", 0.7093, 0.9261, 0.8148], ["Hf", 0.192, 0.8269, 0.6486], ["Ca", 0.2397, 0.1642, 0.6617], ["O", 0.1785, 0.6253, 0.7959], ["Ca", 0.4441, 0.8233, 0.7234], ["O", 0.5314, 0.0174, 0.4687], ["O", 0.8869, 0.3668, 0.4364], ["O", 0.9669, 0.9791, 0.4577], ["O", 0.5938, 0.0178, 0.8796], ["O", 0.0815, 0.889, 0.5514], ["Ca", 0.4991, 0.3085, 0.8046], ["O", 0.6881, 0.4913, 0.6835], ["O", 0.9089, 0.9798, 0.6148], ["Hf", 0.2289, 0.2561, 0.5337], ["O", 0.2365, 0.0339, 0.9541], ["O", 0.3033, 0.6427, 0.8905], ["Ca", 0.8955, 0.7781, 0.5989], ["O", 0.2359, 0.5799, 0.7117], ["O", 0.3729, 0.9036, 0.7846], ["O", 0.1609, 0.3649, 0.7533], ["O", 0.8599, 0.0552, 0.7425], ["O", 0.3681, 0.3714, 0.9834], ["O", 0.629, 0.1698, 0.5539], ["Hf", 0.0514, 0.0566, 0.5797], ["Ca", 0.9081, 0.1633, 0.4969], ["Hf", 0.6799, 0.0929, 0.7589], ["O", 0.0856, 0.7148, 0.9708], ["O", 0.9916, 0.5582, 0.8976], ["O", 0.9593, 0.6825, 0.5345], ["O", 0.7837, 0.7605, 0.88], ["Ca", 0.9229, 0.9294, 0.7964], ["O", 0.8822, 0.7275, 0.7646], ["Ca", 0.4558, 0.0107, 0.931], ["O", 0.6272, 0.6286, 0.4426], ["Hf", 0.1241, 0.4446, 0.6881], ["O", 0.0765, 0.4032, 0.5441], ["O", 0.8528, 0.9725, 0.5308], ["Hf", 0.0892, 0.5671, 0.5165], ["Hf", 0.1321, 0.6695, 0.9142], ["O", 0.9048, 0.1907, 0.576], ["O", 0.2055, 0.1263, 0.8022], ["O", 0.1468, 0.2211, 0.5961], ["O", 0.6944, 0.098, 0.6416], ["Ca", 0.8361, 0.6446, 0.699], ["O", 0.1111, 0.0949, 0.7158], ["O", 0.8961, 0.8629, 0.9867], ["Hf", 0.7889, 0.5833, 0.8946], ["O", 0.1042, 0.8226, 0.8862], ["O", 0.6324, 0.3147, 0.8554], ["Ca", 0.3, 0.5242, 0.6089], ["O", 0.4574, 0.461, 0.7556], ["Hf", 0.4725, 0.7023, 0.8883], ["Ca", 0.0788, 0.043, 0.9086], ["O", 0.499, 0.871, 0.6536], ["O", 0.4285, 0.1351, 0.6318], ["O", 0.5213, 0.2056, 0.9555], ["O", 0.381, 0.8898, 0.9914], ["O", 0.0996, 0.1297, 0.5231], ["O", 0.0171, 0.7775, 0.6637], ["Ca", 0.2811, 0.8162, 0.5377], ["O", 0.1138, 0.272, 0.8821]]}, "definitions": "The barrier for holes is the channel's valence edge less the insulator's, and that for electrons is the insulator's conduction edge less the channel's. By our own rule, the glass's valence edge passes over one filled level for every 20 anions, which in oxides usually puts it 0.2 to 0.7 eV under the highest, and with nitrogen can put it further. Its conduction edge passes over up to as many empty levels that are spread over fewer than ten atoms.", "run_times": ["r²SCAN and HSE06 on the channel's crystal in our DFT code (8 atoms): 26 s on 16 vCPUs (Intel Xeon).", "melt, quench and vibrations of the glass with PET-MAD, 6 runs (105 atoms): 2,150 to 2,675 s each on 4 vCPUs (AMD EPYC).", "r²SCAN relaxation of the glass in our DFT code, 6 runs (105 atoms): 153 to 1,442 s each on 16 vCPUs (AMD EPYC, Intel Xeon).", "levels of the glass in our DFT code, once with HSE06 and twice with dielectric-dependent PBE0, 6 runs (105 atoms): 426 to 1,017 s each on 16 vCPUs (AMD EPYC, Intel Xeon).", "melt and quench of the insulator on the channel with PET-MAD, 10 runs (219 atoms): 526 to 1,757 s each on 16 vCPUs (AMD EPYC, Intel Xeon).", "r²SCAN relaxation of the stack in our DFT code, 10 runs (219 atoms): 156 to 546 s each on 16 vCPUs (AMD EPYC, Intel Xeon)."]}